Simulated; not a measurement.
{"fragment": "AlCl3", "formula": "AlCl3", "covered_by": "(EtCp)*, 5 in the cell, or 3.0 a nm²", "abbreviations": {"EtCp": "ethylcyclopentadienyl, C7H9"}, "face": "NiAl(110)", "about": "Part of a network of reactions for the thermal atomic layer deposition of NiAl on itself. The slab was cut from the crystal at rev-vdW-DF2's lattice (a = 2.881 Å), and is 6.2 Å thick, with its lowest 50% of atoms held and Al and Ni outermost. In rev-vdW-DF2 it had the lowest surface energy of 8 endings of 5 low-index faces that aren't polar, each in its smallest cell, at chemical potentials midway between those of the film's equilibria with its two neighbouring solids. In rev-vdW-DF2's tests of this slab with Cl, CO and an adatom, a finer k-mesh than the energies' moved an energy of adsorption by up to 0.02 eV (1.2%), a wider cell (where the site was the same) by 0.01 eV (1.1%), and more held layers by 0.04 eV (2.9%), where the percentages are of those energies' mean size.", "method": "Plane-wave PAW DFT in our DFT code. rev-vdW-DF2 made the structures and vibrations, from starts that learned potentials proposed, and r²SCAN+rVV10, optB88-vdW and RPBE are single points on those structures. optB88-vdW is close kin to rev-vdW-DF2, so their agreement shows little. RPBE has no dispersion, so it binds large fragments too weakly, to the slab and to each other. A star marks what is adsorbed. Energies are electronic, with no zero-point energy unless they say so. PET-MAD ran with D3 dispersion. The slab is Al56Ni56, with its lowest 56 atoms held, in a cell of 1.64 nm² by 27.5 Å, with a dipole correction. Its k-mesh is 2×2 shifted for structures and 3×3 for energies, which are extrapolated from a Gaussian smearing of 0.2 eV. Each energy had a search for lower electronic states. rev-vdW-DF2's also tested for a magnet, and the other methods have spin only where it found one. In a bond or a structure the slab's atoms are marked (s) and the layer's (l), and z is from the slab's highest atom under the layer alone. Atoms count as bonded within 1.22 times the sum of their covalent radii plus 0.1 Å, and hollows of different stacking aren't told apart. Wavenumbers are with the slab held still, so by the reduced mass the stretch of a bond to one of its atoms is too low, by up to about half where that atom is much the lighter. The layer is held still too, so the stretch of a heavy atom's bond to one of its light atoms can be several times too low. The layer's copies are spectators, and whatever the equation names is added to them. Every structure has that same count, which stay whole on the slab but are arranged anew, and its energy is taken against the layer alone, as its own search arranged it, which needn't be the lowest way. What is added can squeeze the spectators into the rest of a small cell, which can cost more than on a wide face at this coverage. Only a metal atom that is added, bare or in a complex, may bond to spectators, and not if one of its ligands is their like. Any other bond to one counts as another species, and so as another step. Whether such a layer would form, or last at a process's temperature, isn't tested here.", "the_layer_alone_in_rev-vdW-DF2": {"copies_by_their_bonds": {"C to 1 Al; C to 1 Al and 1 Ni; C to 1 Ni (×3)": 1, "C to 1 Al; C to 1 Ni": 1, "C to 1 Al": 1, "C to 1 Al; C to 1 Al and 1 Ni (×2); C to 1 Ni (×2)": 1, "C to 1 Al (×2); C to 1 Ni": 1}}, "known_errors": ["Against 9 binding energies of H, O and small molecules on Ru, Rh and Ir, derived from measurements, the mean absolute error was 0.33 eV (29% of the mean size) in rev-vdW-DF2, 0.49 (43%) in r²SCAN+rVV10, 0.33 (29%) in optB88-vdW and 0.29 (25%) in RPBE. In rev-vdW-DF2, all of them were too strong. RPBE's error is mostly that of NH₃ and two alkanes, which it binds too weakly or not at all. In rev-vdW-DF2, 7 differences between them of over 0.2 eV (0.61 on average) were 25% off, and 100% had the right sign. So rev-vdW-DF2 missed our pass mark (0.2 eV and 25%, with differences under 50% off and 85% right in sign). Trends between faces are barely tested. No measured case had a halogen, a precursor or a large ligand, or was on Mo or a compound.", "In all 26 whole reactions that were checked against tabulated enthalpies (of metal halides, carbonyls and RuO₄), all four methods put the way from the gaseous precursor to the film too far uphill, by a mean 1.6 to 1.9 eV a molecule (47% to 57% of the mean size). Their spread doesn't show this error, and how it's shared among the steps is unknown.", "That check is of clean faces. Among spectators only two values were checked, water's binding among O on Ru and CO's barrier to burning among O on Rh (with 0.44 of a layer, against the measured 0.5), and the mean absolute error was 0.18 eV (20% of the mean size) in rev-vdW-DF2, 0.33 (37%) in r²SCAN+rVV10, 0.18 (21%) in optB88-vdW and 0.27 (30%) in RPBE. These are too few for a pass.", "A lower arrangement may exist. A fragment that is no step's reactant has seldom had such a start.", "Of 161 random states and tops on covered faces, a search twice as long from another seed found one lower by over 0.1 eV for 29 (18%), by 1.12 eV at most, and only a higher one for 25. It found one for 1 of the 2 that had none.", "In 14 random cases with no spin in the narrower cells, VASP's r²SCAN+rVV10 gave the saddles' heights over their two ends within 0.008 eV of this program's on average (1.0% of their mean size), and 0.04 eV at worst."], "search": "The learned potential PET-MAD relaxed 56 starts, and then 32 changes to the lowest. The starts brought the free molecule down onto the layer or into a hole in it, or took its poses from the clean face, so a lower form may lie behind a barrier. Some were set aside, as a spectator rose out of contact with the slab (7 starts); two spectators came within bonding distance (2 starts). Another learned potential relaxed the lowest again. DFT relaxed 4 of the proposed structures.", "reaction": "AlCl3(g) → AlCl3*", "its_energy_eV": {"covered": {"rev-vdW-DF2": -1.43, "r²SCAN+rVV10": -1.72, "optB88-vdW": -1.48, "RPBE": -0.16, "range": "1.56 eV, 130% of their mean size (0.29 eV without RPBE)", "signs": "agree"}, "clean": {"rev-vdW-DF2": -1.69, "r²SCAN+rVV10": -1.83, "optB88-vdW": -1.73, "RPBE": -0.78}}, "rise_from_the_clean_face_eV": {"rev-vdW-DF2": 0.26, "r²SCAN+rVV10": 0.11, "optB88-vdW": 0.26, "RPBE": 0.62, "range": "0.51 eV, 163% of their mean size (0.15 eV without RPBE)", "signs": "agree"}, "in_rev-vdW-DF2": {"bonded": "it lies clear of the slab; Al to a spectator's C", "bonded_on_the_clean_face": "Al to 2 Al and 1 Ni; Cl to 1 Al (×2)", "bonds_to_the_slab_Å": "none, and the nearest contact is 4.93 Å", "own_bonds_Å": {"Al1–Cl2": 2.14, "Al1–Cl3": 2.17, "Al1–Cl4": 2.13}, "bader_charge_e": -0.07, "bader_charges_e": {"Al1": 2.36, "Cl2": -0.81, "Cl3": -0.81, "Cl4": -0.81}, "work_function_eV": {"the_layer_alone": 3.74, "with_it": 4.73}, "wavenumbers_cm-1": "34 42 56 95 101 110 154 156 252 380 491 518", "to_the_nearest_spectators_Å": ["Al1–C(l) 2.13", "Cl2–H(l) 2.84", "Cl3–H(l) 2.93"], "structure_Å": "Al1 0.00 0.00 4.79; Cl2 -1.74 -1.11 5.36; Cl3 -0.38 2.12 4.55; Cl4 1.68 -0.35 6.06; C(l) 0.62 -0.60 2.85; H(l) -4.08 -2.61 4.81; H(l) -1.02 3.65 2.14"}, "notes": ["Some of the clean face's values are from a cell of another width.", "AlCl3* is bound differently on the clean face (Al to 2 Al and 1 Ni; Cl to 1 Al (×2)), so the two faces' values are of unlike states."], "run_times": ["a search for a fragment's layers with the learned potential PET-MAD (256 atoms): 5,318 s on 16 vCPUs (AMD EPYC).", "anneals by molecular dynamics, and relaxations with a learned potential, and not DFT (192 atoms): 163 s on one shared H100.", "relaxations with a learned potential, and not DFT, 2 runs (192 to 196 atoms): 3 s each on one shared H100.", "rev-vdW-DF2 relaxation of a slab in our DFT code, 8 runs (192 to 196 atoms): 376 to 1,155 s each on 16 vCPUs (AMD EPYC, Intel Xeon).", "rev-vdW-DF2 single point on a slab in our DFT code, with a search for lower electronic states, 5 runs (192 to 196 atoms): 77 to 843 s each on 16 vCPUs (AMD EPYC, Intel Xeon).", "a search for a fragment's poses with the learned potential PET-MAD (116 atoms): 1,309 s on 16 vCPUs (Intel Xeon).", "a search for a fragment's poses among spectators with the learned potential PET-MAD (196 atoms): 2,635 s on 16 vCPUs (AMD EPYC).", "r²SCAN+rVV10 single point on a slab in our DFT code, with a search for lower electronic states, 3 runs (192 to 196 atoms): 382 to 692 s each on 16 vCPUs (AMD EPYC, Intel Xeon).", "optB88-vdW single point on a slab in our DFT code, with a search for lower electronic states, 3 runs (192 to 196 atoms): 108 to 188 s each on 16 vCPUs (AMD EPYC, Intel Xeon).", "RPBE single point on a slab in our DFT code, with a search for lower electronic states, 3 runs (192 to 196 atoms): 93 to 383 s each on 16 vCPUs (AMD EPYC, Intel Xeon).", "rev-vdW-DF2 force constants of an adsorbate by finite differences in our DFT code (196 atoms): 2,450 s on 16 vCPUs (Intel Xeon).", "rev-vdW-DF2 relaxation with a molecule's height held in our DFT code, with the learned potential PET-MAD choosing the steps, 2 runs (196 atoms): 211 to 462 s each on 16 vCPUs (AMD EPYC)."]}